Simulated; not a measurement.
{"formula": "K2NaGeF8", "space_group": "P-1", "property": "relaxed structure and formation energy", "method": {"name": "r²SCAN", "program": "dft", "known_error": "On oxides and halides in our tests, it missed measured formation enthalpies by 0.07 eV per atom and volumes by 1% on average. Its competing phases and elements may have used any of our builds. Put on one zero, their energies agreed within 0.13 meV per atom in nine of ten, but about one magnetic run in fifty ended in another state."}, "notes": ["The hull is built from a list of measured and predicted phases of these elements, in the same method. Most of those were relaxed by a learned potential and then loosely by DFT, which in a few left the potential's cell as it was.", "A label such as F1 counts that element's sites, in the structure's order.", "The formation energy is relative to bcc K, bcc Na, diamond Ge and F₂ molecules.", "Our list of phases has no other structure of this formula, so none was compared.", "Where the moments lie on non-metals, the gap in r²SCAN can be far narrower than a hybrid functional's.", "r²SCAN can choose the wrong magnetic order, or give one to a crystal that really has none."], "caution": "Some of these results are doubtful; see the notes after them.", "values": {"formation_energy_eV_per_atom": -2.69, "energy_above_hull_meV_per_atom": 57, "cohesive_energy_eV_per_atom": 3.83, "band_gap_eV": 2.34, "gap_is_direct": true, "least_direct_gap_eV": 2.34, "density_g_per_cm3": 3.14, "volume_Å3_per_atom": 14.37, "magnetic_order": "ferromagnetic", "kind_of_order_is_decided_in_this_method": false, "net_moment_μB_per_formula_unit": 1.0, "dimensions_of_bonding": 3, "is_polar": false, "nearest_neighbours_Å": {"Ge–F": 1.8, "F–F": 1.94, "Na–F": 2.24, "K–F": 2.62}, "neighbours": {"K": "10 F (9 at 2.62 to 2.89 and 1 at 3.28 Å) and 1 K at 3.26 Å [3 more F at 3.88 to 3.99 Å]", "Na": "6 F (2 at 2.24, 2 at 2.42 and 2 at 2.55 Å)", "Ge": "6 F (4 at 1.80 and 2 at 1.83 Å) [GeF₆ octahedron]", "F1": "1 Ge at 1.80 Å and 3 K (1 at 2.62, 1 at 2.71 and 1 at 2.89 Å)", "F2": "1 F at 1.94 Å, 1 Na at 2.24 Å and 3 K (1 at 2.63, 1 at 2.68 and 1 at 2.88 Å)", "F3": "1 Ge at 1.83 Å, 1 Na at 2.42 Å and 2 K at 2.79 and 3.28 Å", "F4": "1 Ge at 1.80 Å, 1 Na at 2.55 Å and 2 K at 2.79 and 2.81 Å"}, "shortest_distances_of_other_pairs_Å": {"Na–Ge": 3.41, "K–Ge": 3.46, "K–Na": 3.65}, "lowest_mixture_of_other_formulas": [{"formula": "K2GeF6", "space_group": "P-3m1", "share_of_atoms": 0.75, "formation_energy_eV_per_atom": -3.001, "structure_is_from": "the Materials Project"}, {"formula": "NaF", "space_group": "Fm-3m", "share_of_atoms": 0.167, "formation_energy_eV_per_atom": -2.951, "structure_is_from": "the Materials Project"}, {"formula": "F2", "space_group": "C2/c", "share_of_atoms": 0.083, "formation_energy_eV_per_atom": -0.048, "structure_is_from": "the Materials Project"}], "energy_above_that_mixture_meV_per_atom": 57}, "structure": {"cell": {"a": 4.69, "b": 5.743, "c": 6.813, "alpha": 82.12, "beta": 71.92, "gamma": 90.91}, "sites": [["K", "2i", 0.4707, 0.4983, 0.268], ["Na", "1a", 0, 0, 0], ["Ge", "1b", 0, 0, 0.5], ["F", "2i", 0.1327, 0.7165, 0.5625], ["F", "2i", 0.0979, 0.6203, 1.0482], ["F", "2i", 0.2776, 0.046, 0.2394], ["F", "2i", 0.2471, 0.1405, 0.6108]], "relaxed_in": "r²SCAN", "before_relaxation": {"source": "a calculated one from the Alexandria database", "space_group": "P-1", "cell": {"a": 5.014, "b": 5.545, "c": 7.103, "alpha": 85.22, "beta": 79.16, "gamma": 90}, "sites": [["K", "2i", 0.4244, 0.4889, 0.2799], ["Na", "1a", 0, 0, 0], ["Ge", "1b", 0, 0, 0.5], ["F", "2i", 0.1464, 0.7123, 0.5675], ["F", "2i", 0.156, 0.6098, 0.9993], ["F", "2i", 0.2339, 0.0256, 0.2618], ["F", "2i", 0.2401, 0.1623, 0.6111]]}}, "notes_on_the_results": {"notes": ["DFT reaches this structure both by itself and after a learned potential has taken the relaxation's first steps. No distortion of lower symmetry was looked for, except any that an order of spins or orbitals brings, so the crystal may be unstable against one.", "The lowest orders that were compared lie within 1 meV per magnetic atom of each other, so in this method the crystal would order only below about 10 K, if at all, unless other pairs of spins couple more strongly.", "Through its 6 F, Na shares edges with 2 Ge. Through its 6 F, Ge shares edges with 2 Na. That count leaves out K.", "The magnetic order is undecided, since the lowest states are too close to rank with confidence.", "The band gap is direct, at the zone-boundary point k = (0, 0.5, 0.5). Both edges of the gap belong to the minority spin. The conduction bands are as low at the zone-boundary point k = (0, 0.5, 0), to within 0.01 eV. Here k is in the reciprocal axes of the conventional cell."]}, "run_times": {"relaxation_and_ground_state": ["The learned potential PET-MAD, first guess at the structure, which DFT may not use (12 atoms): 14 s on 4 vCPUs (AMD EPYC).", "r²SCAN single point, 10 runs (12 atoms): from 9 s (60 k-points, light settings) to 19 s (60 k-points, spin-polarised) on 4 vCPUs (Intel Xeon), summing to 2.5 min.", "r²SCAN single point, 22 runs (spin-polarised): from 4 s (24 atoms, 36 k-points, light settings) to 22 s (12 atoms, 288 k-points) on 16 vCPUs, summing to 3.9 min.", "r²SCAN relaxation, 5 runs (spin-polarised): from 7 s (12 atoms, 45 k-points, 2 steps) to 35 s (24 atoms, 30 k-points, 11 steps) on 16 vCPUs (Intel Xeon), summing to 86 s.", "r²SCAN single point (12 atoms, 60 k-points, spin-polarised, light settings): 57 s on 4 vCPUs (Intel Xeon).", "r²SCAN single point (12 atoms, 160 k-points, spin-polarised, light settings): 20 s on 16 vCPUs (AMD EPYC).", "r²SCAN single point with band energies, 2 runs (12 atoms, 288 k-points, spin-polarised): 22 s (bands at 30 k-points) and 29 s (bands at 195 k-points) on 16 vCPUs (Intel Xeon).", "Together these used 2.0 vCPU-hours."]}}